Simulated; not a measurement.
{"step": "H in the O vacancy → the vacancy + H on a nearby anion, in a cell of charge +1", "site": "a vacancy of O", "place": "5.6 Å into the amorphous Hf₀.₅Zr₀.₅O₂ from interface 1, amorphous Hf₀.₅Zr₀.₅O₂ under amorphous SiO₂", "stack": "amorphous Hf₀.₅Zr₀.₅O₂ on amorphous SiO₂", "series": ["the step H in the O vacancy → the vacancy + H on a nearby anion, in a cell of charge +1, at the O vacancy of amorphous Hf₀.₅Zr₀.₅O₂ in a stack of amorphous Hf₀.₅Zr₀.₅O₂ on amorphous SiO₂, by its depth at interface 1, amorphous Hf₀.₅Zr₀.₅O₂ under amorphous SiO₂", "H in the O vacancy → the vacancy + H on a nearby anion, in a cell of charge +1, at the vacancy that O189 leaves in a stack of amorphous HfO₂ on amorphous SiO₂, and in stacks of the same bonding, by the share of Zr among Hf and Zr"], "model": "The clean cell has 225 atoms and is 11.0 × 11.0 Å in the plane. It repeats 12 Å of amorphous Hf₀.₅Zr₀.₅O₂ and 12 Å of amorphous SiO₂, with no vacuum. The periodic stack has 12 Å of amorphous Hf₀.₅Zr₀.₅O₂ and 12 Å of amorphous SiO₂, with two abrupt interfaces and no hydrogen. Both glasses were melted and quenched together, with walls to keep their cations from mixing, on the learned potential NEP89, and then annealed on the learned potential PET-MAD, while a restraint kept the layers from polarising along the normal. This one was chosen from 12 that r²SCAN relaxed, by their energies, gaps, built-in fields and odd coordinations. It was made with Hf, of which Zr then replaced half. r²SCAN aged it by keeping whichever of 483 local disturbances lowered it, and relaxed its atoms and its period at a fixed area. It is one model of many possible local structures.", "method": "Plane-wave PAW DFT in our DFT code, with waves that fade out about a cutoff of 510 eV and end at 561, the one k-point (¼, ¼, ¼) and 0.01 eV of Gaussian smearing. A model of springs sketched routes for this step, with its possible partners and the sides from which they meet. A learned potential followed those, and proposed 4 routes. The meta-GGA r²SCAN took a single point at each one's top, and relaxed the ends of each, with all atoms free in a fixed lattice. It ran a climbing-image nudged elastic band of five inner images on 2 of them, and the one with about the lowest top is given, with a preference for the named bonds and for low ends. The screened hybrid HSE06 then relaxed that route's ends and band again. The values in the double range-separated hybrid HISS are single points on HSE06's structures. A charge's periodic images are removed by this study's own solution of Komsa and Pasquarello's model for layered dielectrics. A band edge is the bulk's in the same functional, lined up by the potential in its layer. Every functional's start, top and end were solved with a search for lower electronic states. This is one step at one site of one model, and another mechanism can be lower. The energies have no vibrations, tunnelling or temperature.", "known_errors": "Against 10 measured activation energies of H₂'s reaction with dangling bonds and of the H's loss, with zero-point terms, HSE06 was 0.35 eV off on average (16% of their size). That missed our marks, but beat predicting no change between like cases. The others' mean misses were: HISS 0.36 eV (17%), r²SCAN 0.39 eV (18%). At the Si and Ge of a channel, its barriers counted from H₂ in the gas were on average 0.33 eV too low (21%), and its energies to free an H atom 0.48 eV too high (18%). Some of the measured barriers count from H₂ dissolved in the oxide, which could move that first error by 0.1 eV (6%) either way. Those are all in Si, SiGe, SiC or SiO₂, and no other material's, passivant's or step's energy was checked. In 162 cases drawn at random, a wider search from another seed found a top over 0.1 eV lower in r²SCAN for 11, by up to 1.05 eV (65% of its barrier). In 124 cases, VASP's r²SCAN barrier on the same structures differed by 0.01 eV on average (0.9%).", "notes": ["In HSE06 and r²SCAN the program warned that an end may lie above its minimum, which would make the barrier from it too low.", "In HSE06 and r²SCAN an atom over 5 Å away moves by over 0.4 Å between the ends, so the energies may include a change in the stack itself.", "The two paths differ in whether Hf28–O89 and Zr39–O105 change, so some of the functionals' spread may come from that.", "In HISS and r²SCAN the end is lower with more unpaired spins than the path had, and has that state's energy, without a relaxation of its own."], "conventions": "The reaction energy is the end's less the start's. Each is this route's own local minimum, with the reactants or the products side by side, and their lowest form can lie well under it. Atoms keep their numbers in the clean stack, but for added ones and the site's own H, which follow those, and z runs across the layers. Each near atom is given in one periodic image, so a bond may cross the cell's edge. An IAO charge is an atom's charge in our DFT code's intrinsic atomic orbitals. This thin cell's gap is wider than the bulk's, so it can hold a carrier on atoms that it would leave in a thick layer.", "bonds_in_HSE06": {"broken": ["Hf2–O105", "Zr7–H226", "Zr27–O70", "Hf28–O89", "Zr37–H226"], "formed": ["Zr13–O70", "Zr13–O81", "Zr27–O105", "Zr39–O105", "O107–H226"]}, "barrier_eV": {"HSE06": 2.58, "HISS": 2.78, "r²SCAN": 2.52}, "reverse_barrier_eV": {"HSE06": 0.48, "HISS": 0.57, "r²SCAN": 0.41}, "reaction_energy_eV": {"HSE06": 2.1, "HISS": 2.21, "r²SCAN": 2.1}, "agreement_of_the_functionals": {"spread_of_the_barrier": "0.26 eV, or 10% of HSE06's barrier", "all_give_the_reaction_energy_one_sign": true}, "paths": {"HSE06": {"distance_along_it_angstrom": [0.0, 1.07, 2.15, 3.11, 4.14, 4.77, 5.42], "uncorrected_energy_eV": [0.0, 0.05, -0.01, 0.18, 2.58, 2.24, 2.1], "lengths_angstrom": {"Hf2–O105": [2.24, 2.74, 3.24, 3.35, 3.35, 3.35, 3.33], "Zr7–H226": [2.06, 2.04, 2.04, 2.3, 3.17, 3.74, 4.14], "Zr13–O70": [3.02, 2.39, 2.26, 2.17, 2.18, 2.19, 2.2], "Zr13–O81": [3.45, 3.23, 2.9, 2.47, 2.48, 2.51, 2.63], "Zr27–O70": [2.33, 2.77, 3.19, 3.17, 3.17, 3.17, 3.2], "Zr27–O105": [3.24, 3.11, 2.34, 2.17, 2.18, 2.19, 2.22], "Hf28–O89": [2.82, 3.18, 3.26, 3.28, 3.29, 3.3, 3.3], "Zr33–H226": [2.56, 2.57, 2.52, 2.25, 2.16, 2.52, 2.79], "Zr37–H226": [2.03, 2.03, 2.05, 2.13, 2.54, 2.73, 2.83], "Zr39–O105": [2.85, 2.3, 2.5, 2.65, 2.64, 2.62, 2.53], "O107–H226": [2.77, 2.78, 2.74, 2.37, 1.21, 0.98, 1.0]}}, "r²SCAN": {"distance_along_it_angstrom": [0.0, 0.88, 1.99, 2.89, 3.82, 4.52, 5.05], "uncorrected_energy_eV": [0.0, 0.04, -0.03, 0.33, 2.52, 2.21, 2.11], "lengths_angstrom": {"Hf2–O105": [2.29, 2.71, 3.25, 3.35, 3.36, 3.35, 3.34], "Zr7–H226": [2.07, 2.06, 2.05, 2.43, 3.2, 3.82, 4.15], "Zr13–O70": [3.01, 2.46, 2.27, 2.19, 2.2, 2.22, 2.22], "Zr13–O81": [3.4, 3.2, 2.75, 2.46, 2.47, 2.5, 2.56], "Zr27–O70": [2.34, 2.7, 3.13, 3.14, 3.14, 3.14, 3.15], "Zr27–O105": [3.26, 3.1, 2.31, 2.21, 2.21, 2.23, 2.26], "Zr33–H226": [2.55, 2.55, 2.49, 2.23, 2.17, 2.59, 2.81], "Zr37–H226": [2.04, 2.04, 2.07, 2.15, 2.56, 2.75, 2.84], "O107–H226": [2.76, 2.77, 2.72, 2.26, 1.2, 0.98, 1.01]}}}, "hydrogen's_vibrations_in_r²SCAN": {"moving_atoms_with_all_others_held": ["H226"], "harmonic_modes_per_cm": {"start": [841, 1091, 1353], "top": ["1246i", 958, 1374], "end": [885, 1136, 2717]}, "zero_point_energy_to_add_eV": {"barrier": {"H": -0.059, "D": -0.042}, "reverse_barrier": {"H": -0.149, "D": -0.105}, "reaction_energy": {"H": 0.09, "D": 0.064}}}, "rates": {"about": "Estimates as (kT/h) exp(−barrier/kT), with any zero-point term above, and with no entropy or tunnelling. They are for atoms that already lie as at that end, so the supply of a reactant isn't in them. A barrier under 0.15 eV has none, nor has a path with no top between its ends, or an end that is held or that lies over a dip. The isotope ratio is from the harmonic partition functions of the modes above. An error of 0.1 eV is a factor of 18 at 125 °C, and of 6 at 400 °C.", "forward at 125 °C": {"log10_per_second": {"HSE06": -19.0, "HISS": -21.5, "r²SCAN": -18.2}, "spread_in_decades": 3.3, "rate_over_that_with_D_for_every_moving_H": 1.8}, "forward at 400 °C": {"log10_per_second": {"HSE06": -5.7, "HISS": -7.2, "r²SCAN": -5.3}, "spread_in_decades": 1.9, "rate_over_that_with_D_for_every_moving_H": 1.5}, "reverse at 125 °C": {"log10_per_second": {"HSE06": 8.7, "HISS": 7.6, "r²SCAN": 9.6}, "spread_in_decades": 2.0, "rate_over_that_with_D_for_every_moving_H": 3.7}, "reverse at 400 °C": {"log10_per_second": {"HSE06": 10.7, "HISS": 10.0, "r²SCAN": 11.2}, "spread_in_decades": 1.2, "rate_over_that_with_D_for_every_moving_H": 2.2}}, "electrons_in_HSE06": {"gap of amorphous Hf₀.₅Zr₀.₅O₂, eV": 5.31, "start": {"iao_charges": {"H226": -0.31, "Zr37": 1.54, "Zr33": 1.59, "Zr7": 1.46, "O107": -0.76}, "localised orbitals over the valence edge of amorphous Hf₀.₅Zr₀.₅O₂": [{"eV": -0.28, "spin": "both", "filling": 1.0, "largest_shares": {"H226": 0.23, "O107": 0.13, "O80": 0.05, "O224": 0.05}}, {"eV": 5.24, "spin": "both", "filling": 0.0, "largest_shares": {"Zr33": 0.12, "Zr7": 0.08, "Zr11": 0.04, "Zr17": 0.04}}]}, "top": {"iao_charges": {"H226": 0.13, "Zr37": 1.41, "Zr33": 1.47, "Zr7": 1.33, "O107": -0.77}, "localised orbitals over the valence edge of amorphous Hf₀.₅Zr₀.₅O₂": [{"eV": 3.01, "spin": "both", "filling": 1.0, "largest_shares": {"H226": 0.29, "Zr7": 0.14, "Zr37": 0.14, "O107": 0.1}}, {"eV": 5.12, "spin": "both", "filling": 0.0, "largest_shares": {"Zr7": 0.12, "Zr33": 0.11, "Zr37": 0.11, "Zr9": 0.04}}]}, "end": {"iao_charges": {"H226": 0.36, "Zr37": 1.31, "Zr33": 1.48, "Zr7": 1.23, "O107": -0.76}, "localised orbitals over the valence edge of amorphous Hf₀.₅Zr₀.₅O₂": [{"eV": 3.52, "spin": "both", "filling": 1.0, "largest_shares": {"Zr37": 0.27, "Zr7": 0.25, "Zr33": 0.11, "H226": 0.05}}, {"eV": 5.13, "spin": "both", "filling": 0.0, "largest_shares": {"Zr33": 0.21, "Zr7": 0.11, "Zr37": 0.09}}]}}, "ends_in_HSE06": {"start": [{"atom": "H226", "bonds_angstrom": {"Zr37": 2.033, "Zr7": 2.059}, "bond_angles_degrees": [98.9]}, {"atom": "Zr37", "bonds_angstrom": {"O218": 1.971, "O73": 2.032, "H226": 2.033, "O181": 2.083, "O202": 2.126, "O63": 2.176, "O184": 2.689}}, {"atom": "Zr33", "bonds_angstrom": {"O107": 2.028, "O219": 2.092, "O195": 2.121, "O106": 2.129, "O77": 2.15, "O215": 2.164}}, {"atom": "Zr7", "bonds_angstrom": {"O202": 2.013, "O219": 2.034, "O224": 2.041, "H226": 2.059, "O108": 2.098, "O211": 2.27, "O184": 2.357}}, {"atom": "O107", "bonds_angstrom": {"Zr33": 2.028, "Hf38": 2.097, "Hf6": 2.119}, "bond_angles_degrees": [103.2, 104.1, 134.9]}], "end": [{"atom": "H226", "bonds_angstrom": {"O107": 1.001}}, {"atom": "Zr37", "bonds_angstrom": {"O218": 2.025, "O181": 2.104, "O73": 2.128, "O202": 2.216, "O63": 2.265, "O184": 2.266}}, {"atom": "Zr33", "bonds_angstrom": {"O219": 2.028, "O215": 2.113, "O106": 2.124, "O77": 2.172, "O107": 2.19, "O195": 2.207}}, {"atom": "Zr7", "bonds_angstrom": {"O219": 2.027, "O202": 2.034, "O224": 2.091, "O108": 2.204, "O184": 2.26, "O211": 2.295}}, {"atom": "O107", "bonds_angstrom": {"H226": 1.001, "Zr33": 2.19, "Hf38": 2.202, "Hf6": 2.238}, "bond_angles_degrees": [98.9, 100.2, 100.7, 106.9, 116.9, 134.3]}]}, "near_atoms_in_HSE06_angstrom": {"start": {"H226": [1.44, -0.39, -0.26], "O107": [-0.97, 0.62, 0.66], "Zr33": [0.73, 1.23, 1.58], "O73": [-1.23, -0.79, -1.66], "Zr37": [0.75, -0.9, -2.1], "O119": [-0.88, -2.16, 1.08], "O77": [0.11, -0.43, 2.8], "Hf38": [-1.52, 2.29, -0.49], "O219": [2.25, 1.8, 0.26], "O186": [-0.68, 1.78, -2.22], "Hf6": [-1.94, -0.58, 2.11], "O106": [-0.1, 3.04, 0.81], "Zr7": [3.26, 0.39, -0.8], "O181": [0.22, -2.76, -1.32], "Hf18": [-1.84, -2.54, -0.68], "O202": [2.17, 0.64, -2.47], "O171": [-3.17, -1.17, 0.49], "O184": [3.22, -1.84, -1.58], "O80": [-2.59, 1.37, 2.65], "O224": [3.79, -0.57, 0.93], "O120": [-3.52, 1.73, -0.21], "O215": [2.47, 1.32, 2.86], "O195": [0.01, 2.34, 3.25], "Hf10": [2.01, 3.08, 3.85], "Hf2": [-4.86, 2.06, -1.84], "Zr13": [3.35, -2.7, -3.48], "Zr39": [-2.0, 5.13, -3.18], "O89": [5.2, 1.58, -3.85], "O70": [2.71, -5.03, -5.3], "O105": [-4.39, 3.58, -3.41], "Hf28": [4.8, -0.61, -5.56], "O81": [-5.35, -5.05, -4.54], "Zr27": [4.62, 4.72, -5.7]}, "top, those over 0.1 Å from the start": {"H226": [0.0, 0.0, 0.0], "O107": [-0.96, 0.51, 0.53], "O73": [-1.14, -0.86, -1.7], "Zr37": [0.88, -1.07, -2.13], "Hf38": [-1.61, 2.31, -0.52], "O219": [2.19, 1.89, 0.33], "O186": [-0.78, 1.74, -2.25], "O106": [-0.22, 2.97, 0.83], "Zr7": [3.06, 0.39, -0.72], "O181": [0.15, -2.88, -1.36], "O184": [2.85, -1.73, -1.26], "O224": [3.71, -0.46, 1.06], "Hf2": [-5.0, 1.92, -1.7], "Zr13": [3.45, -3.08, -3.91], "Zr39": [-2.12, 5.15, -3.24], "O89": [5.31, 1.94, -3.69], "O70": [2.49, -4.63, -5.1], "O105": [-4.42, 4.18, -4.1], "Hf28": [4.83, -0.63, -5.68], "O81": [-5.72, -4.66, -4.5], "Zr27": [5.03, 4.54, -5.58]}, "end, those over 0.1 Å from the start": {"H226": [-1.0, -0.07, -0.24], "O107": [-1.1, 0.54, 0.55], "O73": [-1.13, -0.79, -1.55], "Zr37": [0.91, -1.05, -2.08], "O77": [0.01, -0.45, 2.79], "Hf38": [-1.64, 2.39, -0.51], "O186": [-0.78, 1.77, -2.22], "Hf6": [-2.06, -0.67, 2.18], "O106": [-0.22, 2.94, 0.83], "Zr7": [3.09, 0.38, -0.78], "O181": [0.13, -2.87, -1.35], "O202": [2.18, 0.7, -2.57], "O171": [-3.28, -1.21, 0.54], "O184": [2.93, -1.79, -1.37], "O224": [3.72, -0.49, 1.01], "Hf2": [-4.99, 1.92, -1.73], "Zr13": [3.42, -3.01, -3.84], "Zr39": [-2.14, 5.14, -3.27], "O89": [5.34, 1.98, -3.71], "O70": [2.5, -4.58, -5.07], "O105": [-4.34, 4.19, -4.08], "Hf28": [4.85, -0.62, -5.68], "O81": [-5.65, -4.67, -4.51], "Zr27": [5.06, 4.56, -5.58]}}, "other_routes_in_r²SCAN": ["Its top lies 0.08 eV over the given one's.", "Its end relaxed to the start's bonds, or most of the way."], "run_times": ["r²SCAN relaxation in our DFT code (225 atoms): 88 s on 16 vCPUs (AMD EPYC).", "r²SCAN single point with a search for lower states in our DFT code, 5 runs (225 atoms): 170 to 2,209 s each on 16 vCPUs (AMD EPYC, Intel Xeon).", "sketches of the reaction's routes from a model of springs: 3 s on 2 vCPUs (AMD EPYC).", "searches for saddles and their ends with a learned potential, and not DFT (225 atoms): 35 s on one shared H100.", "r²SCAN single point in our DFT code, 4 runs (225 atoms): 52 to 67 s each on 16 vCPUs (AMD EPYC, Intel Xeon).", "r²SCAN relaxation of a reaction's end in our DFT code, 8 runs (225 atoms): 146 to 391 s each on 16 vCPUs (AMD EPYC, AMD EPYC 9755, Intel Xeon, Intel Xeon 6975P-C).", "r²SCAN elastic band in our DFT code, 2 runs (225 atoms): 825 to 1,330 s each on 16 vCPUs (AMD EPYC).", "HSE06 relaxation in our DFT code (225 atoms): 561 s on 16 vCPUs (AMD EPYC).", "HSE06 single point with a search for lower states in our DFT code (225 atoms): 45 s on one H200.", "HSE06 relaxation of a reaction's end in our DFT code, 2 runs (225 atoms): 970 to 1,445 s each on 16 vCPUs (AMD EPYC, Intel Xeon).", "HSE06 elastic band in our DFT code (225 atoms): 2,796 s on 32 vCPUs (Intel Xeon).", "HSE06 single point with a search for lower states in our DFT code, 4 runs (225 atoms): 45 to 124 s each on one H100.", "HISS single point with a search for lower states in our DFT code, 4 runs (225 atoms): 62 to 216 s each on one H100.", "HISS single point with a search for lower states in our DFT code (225 atoms): 69 s on one H200.", "r²SCAN displacements of hydrogen in our DFT code, 3 runs (225 atoms): 132 to 225 s each on 16 vCPUs (AMD EPYC)."]}